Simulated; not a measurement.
{"formula": "K3Mg2MnF9", "space_group": "P-3m1", "property": "orbital make-up of the electronic states", "method": {"name": "r²SCAN+U (U = 1.7 eV on Mn), with Löwdin's projections of the states", "program": "our DFT code", "known_error": "In our tests on eleven compounds of Cr to Ni, VASP's U, which acts on other orbitals than our DFT code's, gave the d states 1 to 9 points more of the valence edge, in one made the lowest empty state another band's, and moved the d states' centre up by up to 0.4 eV and the anion's p down by up to 0.6 in the five where those were compared, while another choice of orbitals often changes a share by 10 to 60% of itself."}, "notes": ["Our DFT code projects the states on free atoms' orbitals, made orthogonal by Löwdin's method, and our own script averages over energy, so counts and shares are approximate.", "A shell's centre is the mean energy of the middle 80% of its filled states, over all its element's atoms, and its marks are the means around their 10% and 90% points. Its count includes its share of the bonds, so a formally empty shell has one too.", "What a shell has below the lowest energy that is counted, as in the 2s bands of N, O and F, is left out, so its count can be short.", "Energies are from the valence-band top, and states are counted down to −12 eV, or −17 for K 3p. A shell may have gaps between its marks, so its centre is a mean and needn't be a level. Weight in a distant band can pull a mark far out, and the centre too.", "The U lowers the filled states of the shell that it acts on and raises the empty ones, so these figures depend on its size.", "The shares of the highest filled and the lowest empty state are means over any states that are degenerate with them. Those within 0.3 eV can differ, since a flatter band nearby can outweigh that state.", "The remaining notes are on the crystal's structure and ground state.", "In our tests on five chlorides and bromides, the gap in r²SCAN with a U was up to 1.5 eV too narrow. We have tested no fluoride, whose gap may be several eV too narrow.", "r²SCAN+U can choose the wrong magnetic order, or give one to a crystal that really has none."], "caution": "Some of these results are doubtful; see the notes after them.", "structure": {"cell": {"a": 5.723, "c": 7.023}, "sites": [["K", "1a", 0, 0, 0], ["K", "2d", "1/3", "2/3", 0.3344], ["Mg", "2d", "1/3", "2/3", 0.841], ["Mn", "1b", 0, 0, 0.5], ["F", "3e", 0.5, 0, 0], ["F", "6i", 0.1718, 0.8282, 0.675]], "relaxed_in": "r²SCAN+U (U = 1.7 eV on Mn)", "starting_structure": "a calculated one from the Alexandria database"}, "values": {"filled_shells": {"K 3p": {"electrons_per_atom": 6.0, "centre_eV": -12.27, "lower_mark_eV": -12.4, "upper_mark_eV": -12.2}, "Mn 3d": {"electrons_per_atom": 5.1, "centre_eV": -1.66, "lower_mark_eV": -5.0, "upper_mark_eV": -0.1}, "F 2p": {"electrons_per_atom": 5.8, "centre_eV": -4.08, "lower_mark_eV": -5.4, "upper_mark_eV": -3.2}}, "shares_within_0.3_eV_of_the_valence_band_top_percent": {"Mn 3d": 72, "F 2p": 25, "the rest": 3}, "shares_within_0.3_eV_of_the_conduction_band_bottom_percent": {"F 2p": 2, "the rest": 98}, "shares_of_the_highest_filled_state_percent": {"Mn 3d": 70, "F 2p": 28, "the rest": 2}, "shares_of_the_lowest_empty_state_percent": {"F 2p": 1, "the rest": 99}, "other_spins_edge_below_the_valence_band_top_eV": 2.88, "other_spins_edge_above_the_conduction_band_bottom_eV": 0.34, "top_and_bottom_have_opposite_spins": false}, "ground_state": {"method": "r²SCAN+U", "program": "our DFT code", "energy_above_hull_meV_per_atom": 1, "magnetic_order": "ferromagnetic", "kind_of_order_is_decided_in_this_method": false}, "notes_on_the_results": {"notes": ["The highest energy at which K 3p holds most of the states is −12.15 eV, and the next band begins 5.50 eV above that.", "The rest of the states lies in shells that aren't named, such as most elements' outer s, or in no orbital, as between the atoms. At the conduction-band bottom it is so large that the named shells are a poor description. Most metals' empty p shells aren't projected on, so their neighbours' counts and shares take in part of that weight.", "The remaining notes are on the crystal's structure and ground state.", "The magnetic order is undecided, since the lowest states are too close to rank with confidence.", "The gap depends on the order: in r²SCAN+U and on the same k-points, another state, with opposed spins and no net moment, has a gap that is 0.16 eV wider."]}, "run_times": {"this_property": ["Our DFT code, r²SCAN+U single point with density of states (15 atoms, 100 k-points, 968-point k-mesh for the density of states, spin-polarised): 51 s on 16 vCPUs (Intel Xeon)."]}}